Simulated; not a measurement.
{"material": "PbHf₀.₅Sn₀.₅O₃/PbHfO₃ on La₀.₅Bi₀.₅InO₃(001)", "family": "junctions of perovskite oxides", "design": {"substrate": "La0.5Bi0.5InO3", "face": "001", "first": "PbHf0.5Sn0.5O3", "second": "PbHfO3"}, "junction": "PbHf₀.₅Sn₀.₅O₃/PbHfO₃ on La₀.₅Bi₀.₅InO₃(001)", "structure": "perovskite", "substrate": "La₀.₅Bi₀.₅InO₃", "face": "(001)", "method": {"program": "dft", "version": "0.2.0 for most permittivities and relaxations of superlattices", "settings": "PAW at 520 eV. Each layer is relaxed in r²SCAN as a strained bulk crystal. Its band edges are those of a dielectric-dependent hybrid, which is PBE0 with its share of exact exchange set once to the inverse of the layer's electronic permittivity in r²SCAN. r²SCAN adds the shifts from a finer k-mesh and from spin–orbit coupling. The potentials at the atoms of an r²SCAN superlattice line up the two layers, whose middles are held while the interfaces relax, and the barriers are the mean of its two interfaces'."}, "check_against_measurements": {"summary": "The barrier for holes was compared with five measured junctions (Schafranek et al., 2011; Treske et al., 2015; Baniecki et al., 2017; Kim et al., 2019; Hoffmann et al., 2026), which are too few for a verdict. Two of the five are photoemission values that their authors think 0.3 and 0.4 eV too small, and two more junctions were left out since laboratories disagree. Its mean error was 0.58 eV in a value, more than the measured values' mean size of 0.34 eV, and 0.43 eV in a change between two junctions, which beats predicting no change (0.73 eV) only through one of the five. Two barriers calculated as 1.1 eV were measured as 0.16 and 0.30 eV, and one calculated as −0.54 eV as 0.15 eV. HSE06, which hadn't been chosen beforehand, did better on the same five, with 0.37 eV in a value and 0.16 eV in a change. The barrier for electrons did worse than predicting no change, with a mean error of 1.2 eV on six junctions, whose values were derived from valence offsets and gaps, or from tunnelling fits that their authors call underestimates (Kim et al., 2017 and 2019; Cho et al., 2021). Alloys and the gaps are unchecked.", "properties": {"barrier for holes": {"bar": "missed, with too few cases, an error in a change of 0.43 eV, against a bar of 0.35 and 0.73 for predicting no change, and an error in a value of 0.58 eV, against a bar of 0.17", "least_change_taken_as_resolved": "0.75 eV"}}, "failed": {"barrier for electrons": "an error in a change of 0.83 eV, against a bar of 0.13 and 0.27 for predicting no change"}}, "warnings": "An alloy is one small ordered cell, the interfaces are undoped, and the atoms don't vibrate. Whether a layer could be grown, or would relax its strain, separate or take another structure, is untested. Each bulk layer keeps a centre of inversion, so a ferroelectric is calculated unpolarised. The superlattice's free planes can polarise. In five junctions with a titanate, barring their moves in the plane changed the r²SCAN line-up by up to 0.05 eV. Relaxed in the DFT code's r²SCAN, eleven alloys' lattice constants lay from 0.1% below to 0.8% above the interpolated ones, so an alloy's strains can be out by that much. Two B cations in equal amounts are in rock-salt order, whose gap may be far from a random alloy's. The layers share an AO plane at one interface and a BO₂ plane at the other, and the barriers are the mean of the two. Those planes leave no charge even where the cations' valences differ, so any electron gas is left out.", "definitions": "The barrier for electrons is the second layer's conduction edge less the first's, and that for holes is the first's valence edge less the second's. Of the four methods, the last is the result, and the only one that the check against measurements speaks of. The substrate only sets the lattice in the plane. Strain is positive under tension, against a lattice that in an alloy is interpolated linearly between calculated ones.", "barriers_from_the_first_layer_into_the_second_eV": {"r²SCAN": {"electrons": 0.242, "holes": -0.101}, "HSE06": {"electrons": 0.25, "holes": -0.146}, "dielectric-dependent hybrid": {"electrons": 0.236, "holes": -0.157}, "that hybrid with spin–orbit coupling": {"electrons": 0.202, "holes": -0.156}}, "calculated_alignment": "staggered (type II)", "layers": [{"material": "PbHf₀.₅Sn₀.₅O₃", "is_an_ordered_model_of_an_alloy": true, "strains_along_the_cell_vectors_in_the_plane_percent": [0.5, 0.5], "principal_strains_in_the_plane_percent": [0.5, 0.5], "strain_along_the_growth_percent": -0.7, "mean_bonds_A": {"Hf–O": 2.084, "Sn–O": 2.069}, "mean_B_O_B_angles_degrees": {"in the plane": 161.8, "across the plane": 159.4}, "electronic_permittivity_r2scan": 5.61, "share_of_exact_exchange": 0.178, "orbitals_of_the_edges_r2scan": {"valence": {"O 2p": 0.745, "Pb 6s": 0.241, "Pb 6p": 0.005}, "conduction": {"O 2s": 0.172, "O 2p": 0.068, "Hf 5d": 0.049, "Sn 5s": 0.009, "Pb 6p": 0.693}}, "gap_eV": {"r²SCAN": 2.976, "HSE06": 3.585, "dielectric-dependent hybrid": 3.757, "that hybrid with spin–orbit coupling": 3.432}, "structure_before_relaxing_A": {"symbols": ["O", "O", "O", "O", "O", "O", "O", "O", "O", "O", "O", "O", "Hf", "Sn", "Sn", "Hf", "Pb", "Pb", "Pb", "Pb"], "cell": [[5.815, 0.0, 0.0], [0.0, 5.815, 0.0], [0.0, 0.0, 8.15849]], "positions": [[1.308375, 1.599125, -0.203953], [4.215875, 1.308375, 0.203953], [1.599125, 4.506625, -0.203953], [4.506625, 4.215875, 0.203953], [0.290763, 0.0, 2.039622], [2.616737, 2.9075, 2.039622], [1.308375, 1.599125, 4.283198], [4.215875, 1.308375, 3.875292], [1.599125, 4.506625, 4.283198], [4.506625, 4.215875, 3.875292], [-0.290763, 0.0, 6.118867], [3.198263, 2.9075, 6.118867], [0.0, 0.0, 0.0], [2.9075, 2.9075, 0.0], [0.0, 0.0, 4.079245], [2.9075, 2.9075, 4.079245], [2.9075, 0.0, 2.039622], [0.0, 2.9075, 2.039622], [2.9075, 0.0, 6.118867], [0.0, 2.9075, 6.118867]]}, "structure_after_relaxing_A": {"symbols": ["O", "O", "O", "O", "O", "O", "O", "O", "O", "O", "O", "O", "Hf", "Sn", "Sn", "Hf", "Pb", "Pb", "Pb", "Pb"], "cell": [[5.815, 0.0, 0.0], [0.0, 5.815, 0.0], [-0.003464, 0.0, 8.125543]], "positions": [[1.356604, 1.556889, 7.825739], [4.254386, 1.358451, 0.294467], [1.55715, 4.456549, 7.831075], [4.454933, 4.258111, 0.299804], [0.367162, 0.014379, 2.039912], [2.538607, 2.921879, 2.022859], [1.345154, 1.549049, 4.357238], [4.265835, 1.350611, 3.762967], [1.545701, 4.464389, 4.362575], [4.466382, 4.265951, 3.768304], [5.444375, -0.014379, 6.085631], [3.27293, 2.893121, 6.102683], [0.0, 0.0, 0.0], [2.9075, 2.9075, 0.0], [-0.001732, 0.0, 4.062771], [2.905768, 2.9075, 4.062771], [2.974838, -0.030318, 2.028635], [-0.069069, 2.877182, 2.034136], [2.836699, 0.030318, 6.096907], [0.065606, 2.937818, 6.091407]]}}, {"material": "PbHfO₃", "is_an_ordered_model_of_an_alloy": false, "strains_along_the_cell_vectors_in_the_plane_percent": [0.02, 0.02], "principal_strains_in_the_plane_percent": [0.02, 0.02], "strain_along_the_growth_percent": -0.11, "mean_bonds_A": {"Hf–O": 2.089}, "mean_B_O_B_angles_degrees": {"in the plane": 159.4, "across the plane": 159.1}, "electronic_permittivity_r2scan": 5.77, "share_of_exact_exchange": 0.173, "orbitals_of_the_edges_r2scan": {"valence": {"O 2p": 0.765, "Pb 6s": 0.226}, "conduction": {"O 2s": 0.151, "O 2p": 0.065, "Hf 5s": 0.009, "Hf 6s": 0.007, "Hf 5d": 0.074, "Pb 6p": 0.693}}, "gap_eV": {"r²SCAN": 3.117, "HSE06": 3.689, "dielectric-dependent hybrid": 3.836, "that hybrid with spin–orbit coupling": 3.478}, "structure_before_relaxing_A": {"symbols": ["O", "O", "O", "O", "O", "O", "O", "O", "O", "O", "O", "O", "Hf", "Hf", "Hf", "Hf", "Pb", "Pb", "Pb", "Pb"], "cell": [[5.815, 0.0, 0.0], [0.0, 5.815, 0.0], [0.0, 0.0, 8.221152]], "positions": [[1.308375, 1.599125, -0.205535], [4.215875, 1.308375, 0.205535], [1.599125, 4.506625, -0.205535], [4.506625, 4.215875, 0.205535], [0.290742, 0.0, 2.055288], [2.616758, 2.9075, 2.055288], [1.308375, 1.599125, 4.316111], [4.215875, 1.308375, 3.905041], [1.599125, 4.506625, 4.316111], [4.506625, 4.215875, 3.905041], [-0.290742, 0.0, 6.165864], [3.198242, 2.9075, 6.165864], [0.0, 0.0, 0.0], [2.9075, 2.9075, 0.0], [0.0, 0.0, 4.110576], [2.9075, 2.9075, 4.110576], [2.9075, 0.0, 2.055288], [0.0, 2.9075, 2.055288], [2.9075, 0.0, 6.165864], [0.0, 2.9075, 6.165864]]}, "structure_after_relaxing_A": {"symbols": ["O", "O", "O", "O", "O", "O", "O", "O", "O", "O", "O", "O", "Hf", "Hf", "Hf", "Hf", "Pb", "Pb", "Pb", "Pb"], "cell": [[5.815, 0.0, 0.0], [0.0, 5.815, 0.0], [0.0, 0.0, 8.212694]], "positions": [[1.284684, 1.621453, 7.925635], [4.192184, 1.286047, 0.28706], [1.622816, 4.528953, 7.925635], [4.530316, 4.193547, 0.28706], [0.377715, 0.035275, 2.053174], [2.529785, 2.942775, 2.053174], [1.284684, 1.621453, 4.393407], [4.192184, 1.286047, 3.819287], [1.622816, 4.528953, 4.393407], [4.530316, 4.193547, 3.819287], [5.437285, -0.035275, 6.159521], [3.285215, 2.872225, 6.159521], [0.0, 0.0, 0.0], [2.9075, 2.9075, 0.0], [0.0, 0.0, 4.106347], [2.9075, 2.9075, 4.106347], [2.947514, -0.060276, 2.053174], [-0.040014, 2.847224, 2.053174], [2.867486, 0.060276, 6.159521], [0.040014, 2.967776, 6.159521]]}}], "superlattice": {"thicknesses_A": {"PbHf₀.₅Sn₀.₅O₃": 22.3, "PbHfO₃": 26.7}, "atoms_held": [1, 3, 6, 8, 11, 14, 17, 20, 23, 26, 29, 31, 34, 36, 39, 42, 45, 48, 51, 53, 56, 59, 63, 66, 70, 73, 76, 79, 82, 85, 89, 92, 95, 98, 102, 105, 108, 111, 115, 118], "structure_before_relaxing_A": {"symbols": ["O", "O", "O", "O", "O", "O", "O", "O", "O", "O", "O", "O", "O", "O", "O", "O", "O", "O", "O", "O", "O", "O", "O", "O", "O", "O", "O", "O", "O", "O", "O", "O", "O", "Hf", "Hf", "Hf", "Sn", "Sn", "Sn", "Sn", "Sn", "Hf", "Hf", "Hf", "Pb", "Pb", "Pb", "Pb", "Pb", "Pb", "Pb", "Pb", "Pb", "Pb", "Pb", "O", "O", "O", "O", "O", "O", "O", "O", "O", "O", "O", "O", "O", "O", "O", "O", "O", "O", "O", "O", "O", "O", "O", "O", "O", "O", "O", "O", "O", "O", "O", "O", "O", "O", "O", "O", "O", "O", "O", "Hf", "Hf", "Hf", "Hf", "Hf", "Hf", "Hf", "Hf", "Hf", "Hf", "Hf", "Hf", "Hf", "Pb", "Pb", "Pb", "Pb", "Pb", "Pb", "Pb", "Pb", "Pb", "Pb", "Pb", "Pb", "Pb"], "cell": [[5.815, 0.0, 0.0], [0.0, 5.815, 0.0], [-0.009526, 0.0, 49.036499]], "positions": [[1.350542, 1.556889, 48.736695], [1.356604, 1.556889, 7.825739], [1.35314, 1.556889, 15.951282], [4.250922, 1.358451, 8.42001], [4.247458, 1.358451, 16.545553], [1.551088, 4.456549, 48.742031], [1.55715, 4.456549, 7.831075], [1.553686, 4.456549, 15.956618], [4.451469, 4.258111, 8.425347], [4.448005, 4.258111, 16.55089], [0.367162, 0.014379, 2.039912], [0.363698, 0.014379, 10.165455], [0.360234, 0.014379, 18.290998], [2.538607, 2.921879, 2.022859], [2.535143, 2.921879, 10.148402], [2.531679, 2.921879, 18.273945], [1.345154, 1.549049, 4.357238], [1.34169, 1.549049, 12.482781], [1.338226, 1.549049, 20.608324], [4.265835, 1.350611, 3.762967], [4.262371, 1.350611, 11.88851], [4.258907, 1.350611, 20.014053], [1.545701, 4.464389, 4.362575], [1.542237, 4.464389, 12.488118], [1.538773, 4.464389, 20.613661], [4.466382, 4.265951, 3.768304], [4.462918, 4.265951, 11.893847], [4.459454, 4.265951, 20.01939], [5.444375, 5.800621, 6.085631], [5.440911, 5.800621, 14.211174], [3.27293, 2.893121, 6.102683], [3.269466, 2.893121, 14.228226], [3.266002, 2.893121, 22.353769], [-0.0, 0.0, 0.0], [5.811536, 0.0, 8.125543], [5.808072, 0.0, 16.251086], [2.904036, 2.9075, 8.125543], [2.900572, 2.9075, 16.251086], [5.813268, 0.0, 4.062771], [5.809804, 0.0, 12.188314], [5.80634, 0.0, 20.313857], [2.905768, 2.9075, 4.062771], [2.902304, 2.9075, 12.188314], [2.89884, 2.9075, 20.313857], [2.974838, 5.784682, 2.028635], [2.971374, 5.784682, 10.154178], [2.96791, 5.784682, 18.279721], [5.745931, 2.877182, 2.034136], [5.742467, 2.877182, 10.159679], [5.739003, 2.877182, 18.285222], [2.836699, 0.030318, 6.096907], [2.833235, 0.030318, 14.22245], [0.065606, 2.937818, 6.091407], [0.062142, 2.937818, 14.21695], [0.058678, 2.937818, 22.342493], [1.275158, 1.621453, 24.111357], [1.275158, 1.621453, 32.324051], [1.275158, 1.621453, 40.536745], [4.182658, 1.286047, 24.685476], [4.182658, 1.286047, 32.89817], [4.182658, 1.286047, 41.110864], [4.192184, 1.286047, 0.28706], [1.61329, 4.528953, 24.111357], [1.61329, 4.528953, 32.324051], [1.61329, 4.528953, 40.536745], [4.52079, 4.193547, 24.685476], [4.52079, 4.193547, 32.89817], [4.52079, 4.193547, 41.110864], [4.530316, 4.193547, 0.28706], [0.368189, 0.035275, 26.45159], [0.368189, 0.035275, 34.664284], [0.368189, 0.035275, 42.876978], [2.520259, 2.942775, 26.45159], [2.520259, 2.942775, 34.664284], [2.520259, 2.942775, 42.876978], [1.275158, 1.621453, 28.791823], [1.275158, 1.621453, 37.004517], [1.275158, 1.621453, 45.217211], [4.182658, 1.286047, 28.217703], [4.182658, 1.286047, 36.430397], [4.182658, 1.286047, 44.643091], [1.61329, 4.528953, 28.791823], [1.61329, 4.528953, 37.004517], [1.61329, 4.528953, 45.217211], [4.52079, 4.193547, 28.217703], [4.52079, 4.193547, 36.430397], [4.52079, 4.193547, 44.643091], [5.427759, 5.779725, 22.345243], [5.427759, 5.779725, 30.557937], [5.427759, 5.779725, 38.770631], [5.427759, 5.779725, 46.983325], [3.275689, 2.872225, 30.557937], [3.275689, 2.872225, 38.770631], [3.275689, 2.872225, 46.983325], [5.805474, 0.0, 24.398416], [5.805474, 0.0, 32.61111], [5.805474, 0.0, 40.823804], [2.897974, 2.9075, 24.398416], [2.897974, 2.9075, 32.61111], [2.897974, 2.9075, 40.823804], [2.9075, 2.9075, -0.0], [5.805474, 0.0, 28.504763], [5.805474, 0.0, 36.717457], [5.805474, 0.0, 44.930151], [2.897974, 2.9075, 28.504763], [2.897974, 2.9075, 36.717457], [2.897974, 2.9075, 44.930151], [2.937988, 5.754724, 26.45159], [2.937988, 5.754724, 34.664284], [2.937988, 5.754724, 42.876978], [5.76546, 2.847224, 26.45159], [5.76546, 2.847224, 34.664284], [5.76546, 2.847224, 42.876978], [2.85796, 0.060276, 22.345243], [2.85796, 0.060276, 30.557937], [2.85796, 0.060276, 38.770631], [2.85796, 0.060276, 46.983325], [0.030488, 2.967776, 30.557937], [0.030488, 2.967776, 38.770631], [0.030488, 2.967776, 46.983325]]}, "structure_after_relaxing_A": {"symbols": ["O", "O", "O", "O", "O", "O", "O", "O", "O", "O", "O", "O", "O", "O", "O", "O", "O", "O", "O", "O", "O", "O", "O", "O", "O", "O", "O", "O", "O", "O", "O", "O", "O", "Hf", "Hf", "Hf", "Sn", "Sn", "Sn", "Sn", "Sn", "Hf", "Hf", "Hf", "Pb", "Pb", "Pb", "Pb", "Pb", "Pb", "Pb", "Pb", "Pb", "Pb", "Pb", "O", "O", "O", "O", "O", "O", "O", "O", "O", "O", "O", "O", "O", "O", "O", "O", "O", "O", "O", "O", "O", "O", "O", "O", "O", "O", "O", "O", "O", "O", "O", "O", "O", "O", "O", "O", "O", "O", "O", "Hf", "Hf", "Hf", "Hf", "Hf", "Hf", "Hf", "Hf", "Hf", "Hf", "Hf", "Hf", "Hf", "Pb", "Pb", "Pb", "Pb", "Pb", "Pb", "Pb", "Pb", "Pb", "Pb", "Pb", "Pb", "Pb"], "cell": [[5.815, 0.0, 0.0], [0.0, 5.815, 0.0], [-0.009526, 0.0, 49.036499]], "positions": [[1.288188, 1.605996, 48.764467], [1.356604, 1.556889, 7.825739], [1.359013, 1.55189, 15.944011], [4.250922, 1.358451, 8.42001], [4.258453, 1.370771, 16.541969], [1.602242, 4.516531, 48.739238], [1.55715, 4.456549, 7.831075], [1.547138, 4.449831, 15.965416], [4.451469, 4.258111, 8.425347], [4.446023, 4.262684, 16.543634], [0.372417, -0.118336, 2.041869], [0.363698, 0.014379, 10.165455], [0.348045, 0.090943, 18.291118], [2.565357, 3.005897, 2.029813], [2.535143, 2.921879, 10.148402], [2.534349, 2.823382, 18.269083], [1.359743, 1.529349, 4.343207], [1.34169, 1.549049, 12.482781], [1.340071, 1.554573, 20.608563], [4.264224, 1.340957, 3.777119], [4.262371, 1.350611, 11.88851], [4.262041, 1.360729, 20.012515], [1.538519, 4.449819, 4.37657], [1.542237, 4.464389, 12.488118], [1.537788, 4.472792, 20.588865], [4.46492, 4.264613, 3.77334], [4.462918, 4.265951, 11.893847], [4.454183, 4.279438, 20.051913], [5.449605, 5.764439, 6.087943], [5.440911, 5.800621, 14.211174], [3.277205, 2.92643, 6.109516], [3.269466, 2.893121, 14.228226], [3.23503, 2.782394, 22.353502], [0.002431, 0.041066, -0.008262], [5.811536, 0.0, 8.125543], [5.806646, -0.016314, 16.248632], [2.904036, 2.9075, 8.125543], [2.902773, 2.918439, 16.247895], [5.811581, 0.010407, 4.066476], [5.809804, 0.0, 12.188314], [5.810045, -0.011525, 20.316337], [2.912593, 2.877493, 4.072812], [2.902304, 2.9075, 12.188314], [2.894375, 2.962914, 20.307664], [2.953792, 5.703558, 2.036383], [2.971374, 5.784682, 10.154178], [2.964628, 5.908285, 18.28511], [5.768127, 3.025953, 2.037213], [5.742467, 2.877182, 10.159679], [5.746912, 2.804734, 18.282023], [2.834953, -0.007805, 6.094857], [2.833235, 0.030318, 14.22245], [0.067214, 2.973795, 6.095113], [0.062142, 2.937818, 14.21695], [0.04251, 2.796082, 22.341071], [1.276074, 1.625908, 24.121882], [1.275158, 1.621453, 32.324051], [1.282922, 1.615014, 40.548791], [4.182754, 1.289563, 24.673651], [4.182658, 1.286047, 32.89817], [4.183027, 1.288574, 41.100167], [4.194366, 1.282507, 0.241519], [1.612316, 4.534109, 24.156067], [1.61329, 4.528953, 32.324051], [1.60861, 4.525663, 40.521869], [4.518404, 4.200559, 24.654115], [4.52079, 4.193547, 32.89817], [4.513846, 4.20117, 41.096751], [4.52928, 4.192597, 0.264205], [0.336224, 0.144952, 26.447079], [0.368189, 0.035275, 34.664284], [0.362323, -0.097182, 42.871589], [2.526505, 2.792718, 26.454378], [2.520259, 2.942775, 34.664284], [2.542191, 3.033318, 42.872497], [1.278574, 1.61833, 28.795922], [1.275158, 1.621453, 37.004517], [1.284751, 1.611568, 45.176233], [4.190863, 1.294991, 28.22381], [4.182658, 1.286047, 36.430397], [4.187339, 1.290968, 44.66209], [1.603102, 4.520875, 28.768828], [1.61329, 4.528953, 37.004517], [1.601726, 4.519469, 45.211853], [4.516186, 4.200088, 28.244422], [4.52079, 4.193547, 36.430397], [4.517861, 4.198145, 44.640212], [5.433326, 5.939405, 22.342768], [5.429386, 5.857753, 30.558408], [5.427759, 5.779725, 38.770631], [5.453393, 5.670498, 46.977249], [3.261776, 2.814453, 30.557049], [3.275689, 2.872225, 38.770631], [3.275245, 3.007356, 46.9703], [5.806949, -0.035466, 24.395211], [5.805474, 0.0, 32.61111], [5.801612, 0.020243, 40.817145], [2.903061, 2.948461, 24.403795], [2.897974, 2.9075, 32.61111], [2.89961, 2.897011, 40.816832], [2.902493, 2.878393, -0.016496], [5.801965, -0.023988, 28.511269], [5.805474, 0.0, 36.717457], [5.80495, 0.038791, 44.917689], [2.905761, 2.937459, 28.50706], [2.897974, 2.9075, 36.717457], [2.892463, 2.877085, 44.923643], [2.94132, 5.922942, 26.446129], [2.937988, 5.754724, 34.664284], [2.920688, 5.679387, 42.870693], [5.802858, 2.738724, 26.450743], [5.76546, 2.847224, 34.664284], [5.761424, 2.998068, 42.878296], [2.87234, 0.169847, 22.349897], [2.86501, 0.11074, 30.556179], [2.85796, 0.060276, 38.770631], [2.850042, -0.085364, 46.973892], [0.039882, 2.89027, 30.549035], [0.030488, 2.967776, 38.770631], [-0.006503, 3.099577, 46.971946]]}}, "run_times": ["r²SCAN relaxation of a strained layer in the DFT code, 4 runs (20 atoms): 36 to 61 s each on 16 vCPUs (AMD EPYC).", "r²SCAN bands and permittivity of a strained layer in the DFT code, 2 runs (20 atoms): 91 to 117 s each on 16 vCPUs (AMD EPYC).", "r²SCAN, HSE06, dielectric-dependent hybrid and spin–orbit levels of a strained layer in the DFT code, 2 runs (20 atoms): 192 to 233 s each on 16 vCPUs (AMD EPYC).", "r²SCAN relaxation of the superlattice (120 atoms): 298 s on 16 vCPUs (AMD EPYC)."]}